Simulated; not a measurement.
{"formula": "LiMn2O4", "space_group": "C2/m", "property": "effective masses", "method": {"name": "r²SCAN+U without spin–orbit coupling or phonons, as the bare bands' conductivity masses, averaged over each edge's carriers at 300 K", "program": "The DFT code and BoltzTraP2 26.3.1", "known_error": "We have no test on magnets, whose masses depend strongly on the functional and the U."}, "notes": ["A carrier's mass is the harmonic mean over directions.", "The distance to the next band is the least at one k-point, among the states within 0.1 eV of the edge.", "A density-of-states mass is that of one band with both spins which would hold as many carriers.", "The moments are held in their order, which a real crystal may have lost at 300 K. Another order, even of nearly the same energy, can halve or double a heavy mass.", "These masses can depend strongly on the U, and with the same U two codes differed by a quarter in one of our tests. Real carriers in such a crystal may hop as small polarons, which are left out.", "Coordinates of k are in the reciprocal axes of the conventional cell.", "The remaining notes are on the crystal's structure and ground state.", "In our tests on oxides, the gap in r²SCAN with a U missed measured ones by 0.5 eV on average, and was about as often too wide as too narrow.", "r²SCAN+U can choose the wrong magnetic order, or give one to a crystal that really has none.", "With a U, an order of the d orbitals can distort a crystal far more than it really does."], "caution": "Some of these results are doubtful; see the notes after them.", "structure": {"cell": {"a": 10.359, "b": 5.682, "c": 5.727, "beta": 123.2}, "sites": [["Li", "4i", 0.3878, 0, 0.6369], ["Mn", "2a", 0, 0, 0], ["Mn", "2c", 0, 0, 0.5], ["Mn", "4e", 0.25, 0.25, 0], ["O", "4i", 0.2518, 0, 0.2223], ["O", "4i", 0.2529, 0, 0.7818], ["O", "8j", 0.0271, 0.2264, 0.7763]], "relaxed_in": "r²SCAN+U (U = 1.7 eV on Mn)", "starting_structure": "a measured one from the Crystallography Open Database"}, "values": {"electron_mass_mₑ": 0.97, "electron_masses_by_direction_mₑ": {"at 16° from the normal to the ab plane": 0.83, "along b": 0.98, "at 16° from a": 1.2}, "electron_density_of_states_mass_mₑ": 0.59, "effective_density_of_conduction_states_at_300_K_per_cm3": 1.1e+19, "conduction_bottom_at": "zone-boundary point k = (1, 0, 0)", "distance_to_the_next_conduction_band_of_its_spin_eV": 0.3, "distance_to_the_conduction_bottom_of_the_other_spin_eV": 0.18, "hole_mass_mₑ": 2.5, "hole_masses_by_direction_mₑ": {"at 24° from the normal to the ab plane": 1.1, "along b": 3.5, "at 4° from [10−1]": 20}, "hole_density_of_states_mass_mₑ": 3.7, "effective_density_of_valence_states_at_300_K_per_cm3": 1.8e+20, "valence_top_at": "near k = (0.38, 0, −0.22)", "distance_to_the_next_valence_band_of_its_spin_eV": 1.62, "distance_to_the_valence_top_of_the_other_spin_eV": 0.09}, "ground_state": {"method": "r²SCAN+U", "program": "dft", "energy_above_hull_meV_per_atom": 3, "magnetic_order": "ferrimagnetic"}, "notes_on_the_results": {"notes": ["The gap of these bands, 0.79 eV, is well under HSE06's, 2.10, but HSE06 can overstate the gaps of such compounds, so either may be the nearer.", "The remaining notes are on the crystal's structure and ground state.", "The crystal's structure is within 0.1 Å of space group Imma.", "The crystal's relaxation began in space group Fd-3m with 14 atoms in the primitive cell, and didn't keep that symmetry."]}, "run_times": {"this_property": ["r²SCAN+U single point with band energies, 6 runs (14 atoms, 300 k-points, spin-polarised): from 10 s (bands at 1 k-point) to 27 s (bands at 320 k-points) on 16 vCPUs (AMD EPYC), summing to 2.0 min.", "BoltzTraP2, band interpolation and Boltzmann transport (14 atoms, 5 bands, 610 irreducible k-points): 13 s on 4 vCPUs (AMD EPYC).", "Together these used 34 vCPU-minutes."]}}